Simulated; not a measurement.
{"formula": "Na3InCl6", "space_group": "P-31c", "property": "band gap", "method": {"name": "HSE06, without phonons or spin–orbit coupling, but for the values that name the coupling", "program": "dft", "known_error": "In our tests on ten ionic halides to which it gave 4 to 6 eV, HSE06 was 1.1 to 2.6 eV narrower than the measured band gap."}, "notes": ["HSE06's band edges were sought on its k-mesh, at points where the ground state's bands lie at or near their edges, and where its own levels pointed to a narrower gap. So a place that symmetry doesn't fix is usually taken from those bands, and is only rough.", "Coordinates of k are in the reciprocal axes of the conventional cell."], "structure": {"cell": {"a": 6.825, "c": 12.326}, "sites": [["Na", "2a", 0, 0, 0.25], ["Na", "4f", "1/3", "2/3", 0.5377], ["In", "2c", "1/3", "2/3", 0.25], ["Cl", "12i", 0.0444, 0.3608, 0.1279]], "relaxed_in": "r²SCAN+rVV10", "starting_structure": "a calculated one from the Materials Project"}, "values": {"band_gap_eV": 5.39, "gap_type": "indirect, but nearly direct", "valence_top_at": "near k = (0.67, −0.33, 0.08)", "conduction_bottom_at": "Γ", "least_direct_gap_eV": 5.4, "least_direct_gap_at": "Γ", "band_gap_with_spin_orbit_eV": 5.39}, "ground_state": {"method": "r²SCAN+rVV10", "program": "dft", "energy_above_hull_meV_per_atom": 0, "band_gap_eV": 4.55, "magnetic_order": "none"}, "notes_on_the_results": {"notes": ["Spin–orbit coupling doesn't change the gap in r²SCAN on this structure, and so is taken not to change HSE06's."]}, "run_times": {"this_property": ["HSE06 single point with band energies (20 atoms, 12 k-points, bands at 3 k-points): 32 s on 16 vCPUs (AMD EPYC).", "r²SCAN single point, 2 runs (20 atoms): 9 s (32 k-points) and 13 s (75 k-points) on 4 vCPUs (AMD EPYC).", "r²SCAN single point with band energies (20 atoms, 32 k-points, bands at 25 k-points): 6 s on 16 vCPUs (AMD EPYC).", "r²SCAN single point with band energies (20 atoms, 32 k-points, bands at 16 k-points): 16 s on 4 vCPUs (AMD EPYC).", "r²SCAN+SOC single point with band energies (20 atoms, 32 k-points, with a search for the band edges over many further k-points): 22 s on 16 vCPUs (AMD EPYC).", "Together these used 19 vCPU-minutes.", "Of these, the runs added for a study of the band edges with spin–orbit coupling (methods run: r²SCAN, r²SCAN+SOC) used 10 vCPU-minutes.", "A calculation may also rest on runs that weren't added for it."]}}